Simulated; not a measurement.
{"formula": "CaMn2Cm2Ti2O12", "space_group": "P1", "property": "refractive index and optical absorption", "method": {"name": "r²SCAN+U by independent particles, moved to HSE06's gap, without excitons, local fields, phonons or spin–orbit coupling", "program": "dft", "known_error": "We have no test on magnets, and in our tests on 54 other crystals with direct gaps over 1.2 eV, it missed the refractive index measured below the gap by 3% on average."}, "notes": ["In a magnet one shift for all transitions is crude, and those within an ion's own shell, which colour many such crystals, are missing. If p, d or f levels of Cm form a band edge, spin–orbit coupling mixes them, which can brighten a weak or forbidden transition, though not one that parity forbids. r²SCAN+U misplaces the f levels of Cm, so the transitions from or to them are unreliable.", "The onsets share the error of HSE06's gap. We have no test on such magnets, and in our tests on four magnetic dioxides of actinides HSE06 missed the measured gap by 0.3 eV on average.", "The remaining notes are on the crystal's structure and ground state.", "Nearly all the compounds of Cm from which the hull is built are copies of like elements' compounds, so a missing competing phase is likelier than usual.", "In our tests on oxides, the gap in r²SCAN with a U missed measured ones by 0.5 eV on average, and was about as often too wide as too narrow.", "With spin–orbit coupling a gap in r²SCAN+U is usually too narrow, so it needn't be nearer the real one than the gap without.", "r²SCAN+U can choose the wrong magnetic order, or give one to a crystal that really has none."], "caution": "Some of these results are doubtful; see the notes after them.", "structure": {"cell": {"a": 5.325, "b": 5.368, "c": 7.58, "alpha": 89.77, "beta": 90.01, "gamma": 89.64}, "sites": [["Ca", "1a", 0.0019, 0.0051, 0.0003], ["Mn", "1a", 0.0069, 0.5371, 0.2503], ["Mn", "1a", 0.5061, 0.0323, 0.7514], ["Cm", "1a", 0.0166, 0.0755, 0.5], ["Cm", "1a", 0.5139, 0.4977, 0.0003], ["Ti", "1a", 0.0082, 0.5434, 0.735], ["Ti", "1a", 0.5067, 0.0239, 0.2638], ["O", "1a", 0.077, 0.5446, 0.0054], ["O", "1a", 0.2065, 0.8252, 0.2766], ["O", "1a", 0.2145, 0.8328, 0.7251], ["O", "1a", 0.2733, 0.3112, 0.282], ["O", "1a", 0.2783, 0.307, 0.7197], ["O", "1a", 0.4388, 0.0508, 0.9961], ["O", "1a", 0.576, 0.0209, 0.5051], ["O", "1a", 0.7238, 0.7633, 0.7984], ["O", "1a", 0.7304, 0.7566, 0.2033], ["O", "1a", 0.7794, 0.2513, 0.7888], ["O", "1a", 0.7895, 0.2579, 0.213], ["O", "1a", 0.9417, 0.5292, 0.4957]], "relaxed_in": "r²SCAN+U (U = 1.7 eV on Mn and 1.4 eV on Ti)", "starting_structure": "a guess, made by putting other elements into another crystal's structure, with its cell estimated from like compounds, by learned potentials and a fit to DFT's volumes"}, "values": {"refractive_index_at_long_wavelengths": 2.39, "electronic_permittivity": 5.7, "refractive_index_at_589_nm": 2.51, "refractive_index_at_589_nm_by_polarisation": {"at 49° from b": 2.49, "at 31° from c": 2.51, "at 42° from b": 2.53}, "birefringence_at_long_wavelengths": 0.041, "birefringence_at_589_nm": 0.048, "abbe_number": 14, "onset_of_direct_absorption_at_1_per_μm_eV": 3.19, "onset_above_band_gap_eV": 0.18, "onset_of_direct_absorption_at_10_per_μm_eV": 3.65, "direct_absorption_at_589_nm_per_μm": 0, "efficiency_of_an_ideal_solar_cell_0.5_μm_thick_by_direct_absorption_percent": 2.9}, "ground_state": {"method": "r²SCAN+U", "program": "dft", "energy_above_hull_meV_per_atom": 60, "magnetic_order": "antiferromagnetic"}, "notes_on_the_results": {"notes": ["Every transition is moved up by 1.33 eV, which makes the least direct gap 3.05 eV, as in HSE06. The band gap in HSE06 is 3.01 eV, and without phonons nothing is absorbed between the two. The calculated cell, of 38 atoms, is nearly 4 copies of a smaller one, whose bands it folds together, so the least direct gap here may be an indirect gap of that smaller cell.", "The transition across r²SCAN+U's least direct gap is weak: its Kane energy 2|p|²/m is 0.02 eV, as a mean over polarisations. The first transition at that point whose mean Kane energy is 1 eV or more lies 2.87 eV higher.", "The polarisations' onsets lie close together: their spread, from where one reaches 1 per μm to where all do, is 0.05 eV.", "Up to 10 eV, the mean ε₂, smoothed by 0.1 eV, has peaks of 6.9 at 6.1 eV and 4.4 at 8.8 eV.", "Sunlight (AM1.5G) offers 1.8 mA/cm² above the band gap of 3.01 eV, of which a film 500 nm thick on a mirror, with no reflection at its front, absorbs 1.2. With only the radiative loss of a perfect absorber with that gap, a film's efficiency would be 2.9%.", "Spin–orbit coupling, which is left out, narrows the band gap by an estimated 0.46 eV, and may move the onsets by as much. The Abbe number would be lower, with the edge so near to blue light. A solar cell's efficiency could be far from this one.", "The remaining notes are on the crystal's structure and ground state.", "The ground state's band edges weren't searched for again with spin–orbit coupling, so its gap with that may be too wide."]}, "run_times": {"this_property": ["HSE06 single point with band energies (38 atoms, 18 k-points, bands at 8 k-points, spin-polarised): 35 min on 16 vCPUs (Intel Xeon).", "r²SCAN+U single point with independent-particle optics, 2 runs (38 atoms, 96 k-points, spin-polarised): 6.7 min (1 k-point for the optics, 149 empty bands) and 90 min (198 empty bands, k·p interpolation between the k-points) on 16 vCPUs (Intel Xeon).", "Together these used 35 vCPU-hours."]}}